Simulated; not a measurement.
{"formula": "Na4AlSbO6", "space_group": "C2", "property": "relaxed structure and formation energy", "method": {"name": "r²SCAN", "program": "dft", "known_error": "On oxides and halides in our tests, it missed measured formation enthalpies by 0.07 eV per atom and volumes by 1% on average. Its competing phases and elements may have used any of our builds. Put on one zero, their energies agreed within 0.13 meV per atom in nine of ten, but about one magnetic run in fifty ended in another state."}, "notes": ["A learned potential took the relaxation's first steps, and DFT finished it. No distortion of lower symmetry was looked for, except any that an order of spins or orbitals brings, so the crystal may be unstable against one.", "The values with spin–orbit coupling rest on a further run, with no atom moved. All the others leave it out.", "The hull is built from a list of measured and predicted phases of these elements, in the same method. Most of those were relaxed by a learned potential and then loosely by DFT, which in a few left the potential's cell as it was.", "A label such as Na1 counts that element's sites, in the structure's order.", "The formation energy is relative to bcc Na, fcc Al, rhombohedral Sb and O₂ molecules.", "Our list of phases has no other structure of this formula, so none was compared.", "The gap in r²SCAN is typically 20 to 30% too narrow, by our tests."], "structure": {"cell": {"a": 5.307, "b": 9.189, "c": 5.678, "beta": 108.54}, "sites": [["Na", "2a", 0, 0, 0], ["Na", "2a", 0, 0.3141, 0], ["Na", "2a", 0, 0.6641, 0], ["Na", "2b", 0, 0.1578, 0.5], ["Al", "2b", 0, 0.8256, 0.5], ["Sb", "2b", 0, 0.4907, 0.5], ["O", "4c", 0.1936, 0.6609, 0.7031], ["O", "4c", 0.238, 0.8444, 0.2972], ["O", "4c", 0.2471, 0.4685, 0.2968]], "relaxed_in": "r²SCAN", "before_relaxation": {"source": "a calculated one from the Open Quantum Materials Database", "space_group": "C2", "cell": {"a": 5.307, "b": 9.186, "c": 5.602, "beta": 108.6}, "sites": [["Na", "2a", 0, 0, 0], ["Na", "2a", 0, 0.3097, 0], ["Na", "2a", 0, 0.6615, 0], ["Na", "2b", 0, 0.1556, 0.5], ["Al", "2b", 0, 0.8234, 0.5], ["Sb", "2b", 0, 0.4886, 0.5], ["O", "4c", 0.1966, 0.6595, 0.7057], ["O", "4c", 0.2374, 0.841, 0.2934], ["O", "4c", 0.2483, 0.4671, 0.2924]]}}, "values": {"formation_energy_eV_per_atom": -2.138, "energy_above_hull_meV_per_atom": 20, "cohesive_energy_eV_per_atom": 4.43, "band_gap_eV": 4.03, "gap_is_direct": false, "least_direct_gap_eV": 4.16, "density_g_per_cm3": 4.26, "volume_Å3_per_atom": 10.94, "magnetic_order": "none", "formation_energy_with_spin_orbit_eV_per_atom": -2.135, "band_gap_with_spin_orbit_eV": 4.04, "least_direct_gap_with_spin_orbit_eV": 4.16, "dimensions_of_bonding": 3, "is_polar": true, "nearest_neighbours_Å": {"Al–O": 1.97, "Sb–O": 2.01, "Na–O": 2.24}, "neighbours": {"Na1, Na2 and Na3": "6 O at 2.24 to 2.53 Å [NaO₆ octahedron, uneven bonds, angles 73 to 108°]", "Na4": "6 O (4 at 2.27 and 2 at 2.28 Å) [NaO₆ octahedron, angles 80 to 99°]", "Al": "6 O (4 at 1.97 and 2 at 1.98 Å) [AlO₆ octahedron, angles 80 to 96°]", "Sb": "6 O (4 at 2.01 and 2 at 2.02 Å) [SbO₆ octahedron, angles 78 to 96°]", "O1, O2 and O3": "1 Al at 1.97 to 1.98 Å, 1 Sb at 2.01 to 2.02 Å and 4 Na at 2.24 to 2.53 Å"}, "shortest_distances_of_other_pairs_Å": {"Na–Na": 2.89, "Na–Al": 3.05, "Al–Sb": 3.06, "Na–Sb": 3.06}, "lowest_mixture_of_other_formulas": [{"formula": "Na3SbO4", "space_group": "P2/c", "share_of_atoms": 0.667, "formation_energy_eV_per_atom": -1.829, "structure_is_from": "the Materials Project"}, {"formula": "NaAlO2", "space_group": "Pna2_1", "share_of_atoms": 0.333, "formation_energy_eV_per_atom": -2.814, "structure_is_from": "the Materials Project"}], "energy_above_that_mixture_meV_per_atom": 20}, "notes_on_the_results": {"notes": ["Through their 6 O, Na1 to Na3 each share edges with 8 Na, 2 Al and 2 Sb, and corners with 2 Na (Na–O–Na 163 to 164°), 2 Al and 2 Sb. Through its 6 O, Na4 shares edges with 6 Na, 3 Al and 3 Sb, and corners with 6 Na (Na–O–Na 163 to 164°). Through its 6 O, Al shares edges with 9 Na and 3 Sb, and corners with 6 Na. Through its 6 O, Sb shares edges with 9 Na and 3 Al, and corners with 6 Na.", "No moments survive from a start with parallel spins.", "The band gap is indirect, from a point near k = (0.38, 0.38, −0.14) to Γ. The least direct gap lies at Γ. Here k is in the reciprocal axes of the conventional cell."]}, "run_times": {"relaxation_and_ground_state": ["The learned potential PET-MAD, first guess at the structure, which DFT may not use (12 atoms): 11 s on 4 vCPUs (Intel Xeon).", "r²SCAN single point, 3 runs (12 atoms): from 8 s (45 k-points) to 29 s (294 k-points) on 4 vCPUs (Intel Xeon), summing to 58 s.", "r²SCAN relaxation (12 atoms, 84 k-points, 5 steps): 19 s on 4 vCPUs (Intel Xeon).", "r²SCAN single point with band energies (12 atoms, 84 k-points, bands at 151 k-points): 15 s on 16 vCPUs (Intel Xeon).", "r²SCAN single point with band energies (12 atoms, 84 k-points, bands at 22 k-points): 14 s on 4 vCPUs (Intel Xeon).", "r²SCAN+SOC single point with band energies (12 atoms, 45 k-points, bands at 12 k-points): 13 s on 16 vCPUs (Intel Xeon).", "Together these used 14 vCPU-minutes."]}}